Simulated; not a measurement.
{"formula": "LuFe2O4", "space_group": "R-3m", "property": "relaxed structure and ground state", "method": {"name": "BLYP", "program": "dft", "in_general": "The crystal is relaxed with density functional theory in a plane-wave PAW code, using BLYP, a GGA functional, with spin. DFT starts from a learned potential's guess (PET-MAD or PET-OMat) where that lies near the starting structure, and from the starting structure too where the guess goes far. A few collinear magnetic orders are tried wherever a moment survives, and the relaxation keeps the starting symmetry unless such an order lowers it. All this is at 0 K, for perfectly ordered crystals, without zero-point energy, spin–orbit coupling, a Hubbard U or long-range dispersion forces.", "caveats": ["The ground state's runs didn't search the filling of the open d or f shell, so a state of lower energy, perhaps with a gap, may have been missed."]}, "caution": "Some of these results are doubtful; see the notes after them.", "values": {"volume_Å3_per_atom": 12.68, "density_g_per_cm3": 6.56, "formation_energy_eV_per_atom": -2.15, "band_gap_eV": 0.0, "magnetic_order": "antiferromagnetic", "net_spin_moment_μB_per_formula_unit": 0.0, "largest_atomic_spin_moment_μB": 3.36}, "structure": {"cell": {"a": 3.452, "c": 25.799}, "sites": [["Lu", "3a", 0, 0, 0], ["Fe", "6c", 0, 0, 0.2137], ["O", "6c", 0, 0, 0.1273], ["O", "6c", 0, 0, 0.2917]], "relaxed_in": "BLYP", "starting_structure": "a calculated one from the Materials Project", "before_relaxation": {"space_group": "R-3m", "cell": {"a": 3.471, "c": 25.368}, "sites": [["Lu", "3a", 0, 0, 0], ["Fe", "6c", 0, 0, 0.2143], ["O", "6c", 0, 0, 0.1284], ["O", "6c", 0, 0, 0.293]]}}, "notes_on_the_results": {"notes": ["Relaxed LuFe₂O₄: space group R-3m, 7 atoms in the primitive cell, 12.68 Å³ per atom, 6.56 g/cm³", "Neighbours: Lu has 6 O at 2.26 Å [LuO₆ octahedron, angles 81 to 99°]. Fe has 5 O (3 at 2.00, 1 at 2.01 and 1 at 2.23 Å) [FeO₅ trigonal bipyramid]. O1 has 4 Fe (3 at 2.00 and 1 at 2.23 Å). O2 has 1 Fe at 2.01 Å and 3 Lu at 2.26 Å. The shortest Fe–Fe distance is 3.14 Å, Lu–Lu 3.45 Å and Lu–Fe 3.67 Å.", "Formation energy: −2.150 eV per atom, from hcp Lu (space group P6_3/mmc), ferromagnetic bcc Fe (space group Im-3m) and O₂ molecules.", "Magnetism: undecided, since the states that were compared may fill their orbitals differently. The results here are for the one that ends lowest, which is antiferromagnetic, with no net moment. Spins are opposed in 1/3 of the Fe–Fe pairs at 3.14 Å and in 2/3 at 3.45 Å. The spins form alternating (012) layers, 2.9 Å apart. The moments within atomic spheres, whose radii are about 0.4 of each atom's shortest bond and so grow with it, are Fe ±3.36, O1 ±0.13, O2 ±0.10 μB.", "This is the lowest state found from 11 collinear starts. On the structure relaxed from parallel spins, rougher runs with fewer k-points give the states these energies in meV per Fe, by the share of Fe–Fe pairs that are opposed: 1/3 at 3.14 Å, 2/3 at 4.70 Å and 2/3 at 6.44 Å, −125; 1/3 at 3.14 Å, 2/3 at 4.70 Å and 1/3 at 6.44 Å, −124; this order (1/3 at 3.14 Å, all at 4.70 Å and 1/3 at 6.44 Å), −121; 1/3 at 3.14 Å, all at 4.70 Å and 2/3 at 6.44 Å, −121; parallel, 0; all at 3.14 Å, all at 4.70 Å and all at 6.44 Å, +22. With each relaxed and with the full k-points, this state lies 147 meV per Fe below parallel spins. The order that is lowest in the list ends 4.4 meV per Fe above this one. The list leaves out further states, from −88 up.", "This order drops a symmetry axis through the Fe ions, whose partly filled d level can then take a filling of its orbitals that parallel spins may have missed. So its difference from parallel spins may not be a coupling of the spins and isn't counted as one, and the order is in doubt.", "This order strains the crystal by up to 0.7% and shifts atoms by up to 0.08 Å, which is averaged out in the structure above. Before that averaging, Fe has 5 O (1 at 1.98, 3 at 2.01 and 1 at 2.24 Å).", "Band gap (BLYP): none, as the valence and conduction bands overlap, by at least 0.13 eV. The density of states at the Fermi level, averaged over about 0.1 eV, is 0.28 per eV per atom."], "on_the_method": {"caveats": ["This order drops a symmetry axis through the Fe ions, whose partly filled d level can then take a filling of its orbitals that parallel spins may have missed. So its difference from parallel spins may not be a coupling of the spins and isn't counted as one, and the order is in doubt."]}}, "run_times": {"this_calculation": ["BLYP single point, 15 runs: from 5 s (7 atoms, 121 k-points, spin-polarised) to 20 s (14 atoms, 196 k-points, spin-polarised, light settings) on 4 vCPUs, summing to 3.0 min.", "BLYP single point, 4 runs (spin-polarised): from 9 s (28 atoms, 108 k-points, light settings) to 21 s (28 atoms, 288 k-points) on 16 vCPUs (AMD EPYC), summing to 52 s.", "BLYP relaxation, 3 runs (spin-polarised): from 6 s (7 atoms, 578 k-points, 7 steps) to 21 s (28 atoms, 120 k-points, 7 steps) on 16 vCPUs (AMD EPYC), summing to 39 s.", "BLYP single point with band energies, 2 runs (14 atoms, 576 k-points, spin-polarised): 14 s (bands at 45 k-points) and 27 s (bands at 351 k-points) on 16 vCPUs (AMD EPYC).", "Together these used 47 vCPU-minutes."]}}